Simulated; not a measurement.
{"formula": "LaRh3Si7", "space_group": "R-3c", "property": "relaxed structure and formation energy", "method": {"name": "r²SCAN", "program": "dft", "known_error": "On alloys and other crystals with few anions or none in our tests, it missed measured formation enthalpies by 0.05 eV per atom and volumes by 1.5% on average. Its competing phases and elements may have used any of our builds. Put on one zero, their energies agreed within 0.13 meV per atom in nine of ten, but about one magnetic run in fifty ended in another state."}, "notes": ["A learned potential took the relaxation's first steps, and DFT finished it. No distortion of lower symmetry was looked for, except any that an order of spins or orbitals brings, so the crystal may be unstable against one.", "The hull is built from a list of measured and predicted phases of these elements, in the same method. Most of those were relaxed by a learned potential and then loosely by DFT, which in a few left the potential's cell as it was.", "In our tests the cohesive energies of 22 transition metals missed by 0.4 eV per atom on average, and a compound carries its elements' errors in proportion.", "A label such as Si1 counts that element's sites, in the structure's order.", "The formation energy is relative to double hcp La, fcc Rh and diamond Si.", "Our list of phases has no other structure of this formula, so none was compared."], "caution": "Some of these results are doubtful; see the notes after them.", "values": {"formation_energy_eV_per_atom": -0.658, "energy_above_hull_meV_per_atom": 48, "cohesive_energy_eV_per_atom": 5.47, "band_gap_eV": 0.0, "states_at_fermi_level_per_eV_per_atom": 0.09, "unenhanced_sommerfeld_coefficient_mJ_per_K2_per_mol_of_atoms": 0.22, "density_g_per_cm3": 6.22, "volume_Å3_per_atom": 15.64, "magnetic_order": "none", "dimensions_of_bonding": 3, "is_polar": false, "nearest_neighbours_Å": {"Rh–Si": 2.44, "La–Rh": 3.12}, "neighbours": {"La": "6 Rh at 3.12 Å and 12 Si (6 at 3.16 and 6 at 3.24 Å)", "Rh": "7 Si at 2.44 to 2.54 Å and 2 La at 3.12 Å", "Si1": "3 Rh at 2.44 Å and 6 Si at 2.70 Å", "Si2": "3 Rh (1 at 2.45, 1 at 2.53 and 1 at 2.54 Å), 5 Si at 2.58 to 2.84 Å and 2 La at 3.16 and 3.24 Å"}, "lowest_mixture_of_other_formulas": [{"formula": "LaRhSi3", "space_group": "I4mm", "share_of_atoms": 0.455, "formation_energy_eV_per_atom": -0.863, "structure_is_from": "the Materials Project"}, {"formula": "Rh3Si4", "space_group": "Pnma", "share_of_atoms": 0.424, "formation_energy_eV_per_atom": -0.739, "structure_is_from": "the Materials Project"}, {"formula": "Si", "share_of_atoms": 0.121}], "energy_above_that_mixture_meV_per_atom": 48}, "structure": {"cell": {"a": 7.688, "c": 20.161}, "sites": [["La", "6b", 0, 0, 0], ["Rh", "18e", 0.3168, 0, 0.25], ["Si", "6a", 0, 0, 0.25], ["Si", "36f", 0.0103, 0.1988, 0.1381]], "relaxed_in": "r²SCAN", "before_relaxation": {"source": "a guess, made by putting other elements into a known structure and scaling its cell", "space_group": "R-3c", "cell": {"a": 7.649, "c": 20.258}, "sites": [["La", "6b", 0, 0, 0], ["Rh", "18e", 0.3167, 0, 0.25], ["Si", "6a", 0, 0, 0.25], ["Si", "36f", 0.0115, 0.2008, 0.1377]]}}, "notes_on_the_results": {"notes": ["The states at the Fermi level are averaged over about 0.1 eV. Its bands overlap so little that this average may be what gives it most of them, so they and the Sommerfeld coefficient are only rough.", "No lower state came from starting with parallel spins.", "It has no gap, as the valence and conduction bands overlap, by at least 0.20 eV.", "Its bands, in r²SCAN, touch or overlap only slightly, and that functional can close a real gap."]}, "run_times": {"relaxation_and_ground_state": ["The learned potential PET-MAD, first guess at the structure, which DFT may not use (22 atoms): 9 s on 4 vCPUs (AMD EPYC).", "r²SCAN single point, 2 runs (22 atoms): 14 s (3×3×3 k-mesh, spin-polarised) and 19 s (100 k-points, light settings) on 4 vCPUs (Intel Xeon).", "r²SCAN single point, 3 runs (22 atoms): from 4 s (100 k-points, spin-polarised, light settings) to 30 s (320 k-points) on 16 vCPUs, summing to 40 s.", "r²SCAN relaxation (22 atoms, 5×5×5 k-mesh, 5 steps): 24 s on 16 vCPUs (Intel Xeon).", "r²SCAN single point with band energies, 3 runs (22 atoms, 5×5×5 k-mesh): from 5 s (bands at 30 k-points) to 34 s (bands at 279 k-points) on 16 vCPUs, summing to 64 s.", "Together these used 37 vCPU-minutes."]}}